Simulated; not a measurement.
{"formula": "MgHf", "space_group": "P4/nmm", "property": "Bader charges", "method": {"name": "r²SCAN, with Bader's analysis of the density", "program": "our DFT code", "known_error": "In our tests on over 100 crystals, our DFT code's and VASP's mean charges of an element differed by 0.01 e in the median, and by about 0.3 e at most, in perchlorates, where our DFT code's match a calculation with all the electrons."}, "notes": ["A Bader charge is not an oxidation state: in a salt it's usually smaller, and in an alloy it also counts how the atoms share the space.", "Our own script averages the atoms' charges, and gives any maximum of the density on a bond between two like atoms of a non-metal or metalloid to those atoms.", "Electrons between the atoms, as in an electride, count as an atom's unless the density has a maximum there.", "The values leave out spin–orbit coupling."], "structure": {"origin_choice": 2, "cell": {"a": 3.056, "c": 9.624}, "sites": [["Mg", "2c", 0.25, 0.25, 0.1263], ["Hf", "2c", 0.25, 0.25, 0.6114]], "relaxed_in": "r²SCAN", "starting_structure": "a calculated one from the Alexandria database"}, "values": {"mean_charges_e": {"Mg": 0.7, "Hf": -0.61}, "mean_basin_volumes_Å3": {"Mg": 15.2, "Hf": 29.4}, "electrons_outside_the_atoms_per_formula_unit": 0.09}, "ground_state": {"method": "r²SCAN", "program": "our DFT code", "energy_above_hull_meV_per_atom": 0, "magnetic_order": "none"}, "notes_on_the_results": {"notes": ["The density has maxima away from the nuclei, whose 0.09 electrons per formula unit belong to no atom."]}, "run_times": {"this_property": ["Our DFT code, r²SCAN single point with Bader charges (4 atoms, 2,420 k-points): 40 s on 4 vCPUs (AMD EPYC)."]}}